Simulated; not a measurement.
{"material": "amorphous P₀.₇Ga₀.₃O₁.₈₉N₀.₂₁ on 4H-SiC", "family": "amorphous insulators on GaN and silicon carbide", "design": {"channel": "4H-SiC", "host": "P", "guest": "Ga", "share": 0.3, "nitrogen": 0.1}, "what": "one periodic stack of amorphous P₀.₇Ga₀.₃O₁.₈₉N₀.₂₁ and 4H-SiC(0001), with two interfaces", "formula": "Ga10C120H24N8O75P24Si120", "method": "Quenched from the melt with the learned potential PET-MAD, and partly relaxed in r²SCAN with the channel's inner planes held. The barriers use this stack's line-up, HSE06 edges for the channel, and dielectric-dependent PBE0 edges for the vibrating glass. The channel is two mirrored halves, whose backs are capped with hydrogen and face each other across a gap.", "check_against_measurements": {"summary": "Barriers for holes were compared with 18 photoemission values from three groups, mostly of simple oxides on GaN. A change of insulator within one group's values was 0.63 eV off, against 1.03 eV for predicting no change, but among the metal oxides alone it was hardly better than predicting no change. Barriers for electrons failed the same check (1.6 eV off, no better than no change), and oxynitrides, the interface's own dipole and the other properties are unchecked.", "properties": {"barrier for holes": {"bar": "missed, with an error in a change of 0.63 eV, where 0.5 was allowed and predicting no change gives 1.03", "least_change_taken_as_resolved": "0.65 eV"}}, "failed": {"barrier for electrons": "an error in a change of 1.63 eV, against a bar of 0.50 and 1.60 for predicting no change"}}, "known_limit": "Against 12 measured cases on GaN and SiC, ten of this method's conduction edges were within about 0.8 eV, as often high as low. MgO's was about 3 eV too low, and that of an oxide of Al and Ti 1.5 eV too high. So a change in the barrier for electrons between insulators was no better than predicting none.", "caveats": ["By our own rule, a cell is partly crystallised if its cations' strongest Bragg peak is over half a perfect crystal's. Glassy ones have 0.15 to 0.4 of it, and some lie between.", "The hybrid's gaps of these glasses can miss those of real films by about 2 eV either way. Silica's is 9.9 eV against a measured 8.9 (Afanas'ev and Stesmans, 2000), and MgO's barriers on GaN are 2.3 eV for holes and 0.1 for electrons, against a measured 1.2 and 2.8 (Supardan and colleagues, 2019)."], "quench_ps": 14.4, "partly_crystallised": false, "strongest_bragg_peak_of_the_cations": 0.217, "barriers_ev": {"electrons": 2.487, "holes": 2.315}, "r2scan_gap_at_one_k_point_ev": 1.326, "largest_force_left_ev_angstrom": 0.206, "structure_from_learned_potential": {"lattice_angstrom": [[9.228, 5.328, 0.0], [-9.228, 5.328, 0.0], [0.0, 0.0, 47.04]], "sites_fractional": [["Si", 0.9927, 0.5058, 0.5857], ["Si", 0.1676, 0.8384, 0.5849], ["Si", 0.9991, 0.0038, 0.5813], ["Si", 0.1731, 0.3439, 0.5831], ["Si", 0.3323, 0.6696, 0.5814], ["Si", 0.3335, 0.1708, 0.5835], ["Si", 0.5008, 0.5051, 0.5795], ["Si", 0.6708, 0.8412, 0.582], ["Si", 0.4987, 0.0104, 0.5835], ["Si", 0.6624, 0.3364, 0.5822], ["Si", 0.8329, 0.6693, 0.5831], ["Si", 0.8345, 0.171, 0.5807], ["C", 0.1649, 0.6694, 0.5706], ["C", 0.3323, 0.0034, 0.5692], ["C", 0.1669, 0.1727, 0.5706], ["C", 0.3338, 0.505, 0.5674], ["C", 0.5012, 0.8407, 0.5712], ["C", 0.4986, 0.3372, 0.5682], ["C", 0.6678, 0.6737, 0.5691], ["C", 0.8339, 0.0042, 0.5676], ["C", 0.6674, 0.1712, 0.5692], ["C", 0.8291, 0.5015, 0.5691], ["C", 0.0011, 0.8377, 0.5699], ["C", 0.0027, 0.3402, 0.5712], ["Si", 0.1657, 0.667, 0.5299], ["Si", 0.3329, 0.0002, 0.5294], ["Si", 0.1671, 0.1679, 0.5295], ["Si", 0.3326, 0.5002, 0.5281], ["Si", 0.5001, 0.8351, 0.5295], ["Si", 0.4999, 0.3337, 0.5286], ["Si", 0.6674, 0.6682, 0.5288], ["Si", 0.8333, 0.0002, 0.5282], ["Si", 0.6665, 0.1675, 0.5289], ["Si", 0.8326, 0.5, 0.5293], ["Si", 0.0007, 0.834, 0.5295], ["Si", 0.0009, 0.3353, 0.5297], ["C", 0.1667, 0.5, 0.5158], ["C", 0.3333, 0.8333, 0.5158], ["C", 0.1667, 1.0, 0.5158], ["C", 0.3333, 0.3333, 0.5158], ["C", 0.5, 0.6667, 0.5158], ["C", 0.5, 0.1667, 0.5158], ["C", 0.6667, 0.5, 0.5158], ["C", 0.8333, 0.8333, 0.5158], ["C", 0.6667, 1.0, 0.5158], ["C", 0.8333, 0.3333, 0.5158], ["C", 0.0, 0.6667, 0.5158], ["C", 0.0, 0.1667, 0.5158], ["Si", 0.1667, 0.5, 0.4755], ["Si", 0.3333, 0.8333, 0.4755], ["Si", 0.1667, 1.0, 0.4755], ["Si", 0.3333, 0.3333, 0.4755], ["Si", 0.5, 0.6667, 0.4755], ["Si", 0.5, 0.1667, 0.4755], ["Si", 0.6667, 0.5, 0.4755], ["Si", 0.8333, 0.8333, 0.4755], ["Si", 0.6667, 1.0, 0.4755], ["Si", 0.8333, 0.3333, 0.4755], ["Si", 0.0, 0.6667, 0.4755], ["Si", 0.0, 0.1667, 0.4755], ["C", 0.1667, 0.6667, 0.4621], ["C", 0.3333, 0.0, 0.4621], ["C", 0.1667, 0.1667, 0.4621], ["C", 0.3333, 0.5, 0.4621], ["C", 0.5, 0.8333, 0.4621], ["C", 0.5, 0.3333, 0.4621], ["C", 0.6667, 0.6667, 0.4621], ["C", 0.8333, 0.0, 0.4621], ["C", 0.6667, 0.1667, 0.4621], ["C", 0.8333, 0.5, 0.4621], ["C", 0.0, 0.8333, 0.4621], ["C", 0.0, 0.3333, 0.4621], ["Si", 0.1667, 0.6667, 0.422], ["Si", 0.3333, 0.0, 0.422], ["Si", 0.1667, 0.1667, 0.422], ["Si", 0.3333, 0.5, 0.422], ["Si", 0.5, 0.8333, 0.422], ["Si", 0.5, 0.3333, 0.422], ["Si", 0.6667, 0.6667, 0.422], ["Si", 0.8333, 0.0, 0.422], ["Si", 0.6667, 0.1667, 0.422], ["Si", 0.8333, 0.5, 0.422], ["Si", 0.0, 0.8333, 0.422], ["Si", 0.0, 0.3333, 0.422], ["C", 1.0, 0.5, 0.4087], ["C", 0.1667, 0.8333, 0.4087], ["C", 0.0, 0.0, 0.4087], ["C", 0.1667, 0.3333, 0.4087], ["C", 0.3333, 0.6667, 0.4087], ["C", 0.3333, 0.1667, 0.4087], ["C", 0.5, 0.5, 0.4087], ["C", 0.6667, 0.8333, 0.4087], ["C", 0.5, 1.0, 0.4087], ["C", 0.6667, 0.3333, 0.4087], ["C", 0.8333, 0.6667, 0.4087], ["C", 0.8333, 0.1667, 0.4087], ["Si", 1.0, 0.5, 0.3685], ["Si", 0.1667, 0.8333, 0.3685], ["Si", 0.0, 0.0, 0.3685], ["Si", 0.1667, 0.3333, 0.3685], ["Si", 0.3333, 0.6667, 0.3685], ["Si", 0.3333, 0.1667, 0.3685], ["Si", 0.5, 0.5, 0.3685], ["Si", 0.6667, 0.8333, 0.3685], ["Si", 0.5, 1.0, 0.3685], ["Si", 0.6667, 0.3333, 0.3685], ["Si", 0.8333, 0.6667, 0.3685], ["Si", 0.8333, 0.1667, 0.3685], ["C", 0.1667, 0.6667, 0.3551], ["C", 0.3333, 0.0, 0.3551], ["C", 0.1667, 0.1667, 0.3551], ["C", 0.3333, 0.5, 0.3551], ["C", 0.5, 0.8333, 0.3551], ["C", 0.5, 0.3333, 0.3551], ["C", 0.6667, 0.6667, 0.3551], ["C", 0.8333, 0.0, 0.3551], ["C", 0.6667, 0.1667, 0.3551], ["C", 0.8333, 0.5, 0.3551], ["C", 0.0, 0.8333, 0.3551], ["C", 0.0, 0.3333, 0.3551], ["H", 0.1667, 0.6667, 0.3323], ["H", 0.3333, 0.0, 0.3323], ["H", 0.1667, 0.1667, 0.3323], ["H", 0.3333, 0.5, 0.3323], ["H", 0.5, 0.8333, 0.3323], ["H", 0.5, 0.3333, 0.3323], ["H", 0.6667, 0.6667, 0.3323], ["H", 0.8333, 0.0, 0.3323], ["H", 0.6667, 0.1667, 0.3323], ["H", 0.8333, 0.5, 0.3323], ["H", 0.0, 0.8333, 0.3323], ["H", 0.0, 0.3333, 0.3323], ["Si", 0.9985, 0.5008, 0.0014], ["Si", 0.1602, 0.831, 0.9993], ["Si", 0.0013, 0.0047, 0.0026], ["Si", 0.1684, 0.3322, 0.0027], ["Si", 0.3307, 0.663, 0.9994], ["Si", 0.3306, 0.167, 0.0003], ["Si", 0.496, 0.5021, 0.9996], ["Si", 0.669, 0.8313, 0.0004], ["Si", 0.5072, 0.996, 0.9987], ["Si", 0.6671, 0.3327, 0.9996], ["Si", 0.8267, 0.6631, 0.0001], ["Si", 0.83, 0.1619, 0.0004], ["C", 0.1656, 0.668, 0.013], ["C", 0.335, 0.9984, 0.0103], ["C", 0.1683, 0.1671, 0.0157], ["C", 0.3302, 0.4992, 0.0146], ["C", 0.4994, 0.8294, 0.0131], ["C", 0.4995, 0.3332, 0.0121], ["C", 0.6639, 0.6649, 0.014], ["C", 0.8333, 1.0, 0.0146], ["C", 0.6659, 0.1661, 0.0133], ["C", 0.8316, 0.4987, 0.0137], ["C", 0.9969, 0.8334, 0.0131], ["C", 0.9984, 0.3314, 0.0125], ["Si", 0.1667, 0.6674, 0.0535], ["Si", 0.334, 0.9995, 0.0527], ["Si", 0.1674, 0.167, 0.0548], ["Si", 0.3333, 0.5003, 0.054], ["Si", 0.4998, 0.8324, 0.0532], ["Si", 0.5001, 0.3335, 0.0531], ["Si", 0.666, 0.6665, 0.0536], ["Si", 0.833, 0.9998, 0.0542], ["Si", 0.6662, 0.1664, 0.0535], ["Si", 0.8326, 0.4996, 0.0537], ["Si", 0.9993, 0.8331, 0.0535], ["Si", 0.9994, 0.3328, 0.0536], ["C", 0.1667, 0.5, 0.0668], ["C", 0.3333, 0.8333, 0.0668], ["C", 0.1667, 1.0, 0.0668], ["C", 0.3333, 0.3333, 0.0668], ["C", 0.5, 0.6667, 0.0668], ["C", 0.5, 0.1667, 0.0668], ["C", 0.6667, 0.5, 0.0668], ["C", 0.8333, 0.8333, 0.0668], ["C", 0.6667, 1.0, 0.0668], ["C", 0.8333, 0.3333, 0.0668], ["C", 0.0, 0.6667, 0.0668], ["C", 0.0, 0.1667, 0.0668], ["Si", 0.1667, 0.5, 0.1071], ["Si", 0.3333, 0.8333, 0.1071], ["Si", 0.1667, 1.0, 0.1071], ["Si", 0.3333, 0.3333, 0.1071], ["Si", 0.5, 0.6667, 0.1071], ["Si", 0.5, 0.1667, 0.1071], ["Si", 0.6667, 0.5, 0.1071], ["Si", 0.8333, 0.8333, 0.1071], ["Si", 0.6667, 1.0, 0.1071], ["Si", 0.8333, 0.3333, 0.1071], ["Si", 0.0, 0.6667, 0.1071], ["Si", 0.0, 0.1667, 0.1071], ["C", 0.1667, 0.6667, 0.1205], ["C", 0.3333, 0.0, 0.1205], ["C", 0.1667, 0.1667, 0.1205], ["C", 0.3333, 0.5, 0.1205], ["C", 0.5, 0.8333, 0.1205], ["C", 0.5, 0.3333, 0.1205], ["C", 0.6667, 0.6667, 0.1205], ["C", 0.8333, 0.0, 0.1205], ["C", 0.6667, 0.1667, 0.1205], ["C", 0.8333, 0.5, 0.1205], ["C", 0.0, 0.8333, 0.1205], ["C", 0.0, 0.3333, 0.1205], ["Si", 0.1667, 0.6667, 0.1606], ["Si", 0.3333, 0.0, 0.1606], ["Si", 0.1667, 0.1667, 0.1606], ["Si", 0.3333, 0.5, 0.1606], ["Si", 0.5, 0.8333, 0.1606], ["Si", 0.5, 0.3333, 0.1606], ["Si", 0.6667, 0.6667, 0.1606], ["Si", 0.8333, 0.0, 0.1606], ["Si", 0.6667, 0.1667, 0.1606], ["Si", 0.8333, 0.5, 0.1606], ["Si", 0.0, 0.8333, 0.1606], ["Si", 0.0, 0.3333, 0.1606], ["C", 1.0, 0.5, 0.1738], ["C", 0.1667, 0.8333, 0.1738], ["C", 0.0, 0.0, 0.1738], ["C", 0.1667, 0.3333, 0.1738], ["C", 0.3333, 0.6667, 0.1738], ["C", 0.3333, 0.1667, 0.1738], ["C", 0.5, 0.5, 0.1738], ["C", 0.6667, 0.8333, 0.1738], ["C", 0.5, 1.0, 0.1738], ["C", 0.6667, 0.3333, 0.1738], ["C", 0.8333, 0.6667, 0.1738], ["C", 0.8333, 0.1667, 0.1738], ["Si", 1.0, 0.5, 0.2141], ["Si", 0.1667, 0.8333, 0.2141], ["Si", 0.0, 0.0, 0.2141], ["Si", 0.1667, 0.3333, 0.2141], ["Si", 0.3333, 0.6667, 0.2141], ["Si", 0.3333, 0.1667, 0.2141], ["Si", 0.5, 0.5, 0.2141], ["Si", 0.6667, 0.8333, 0.2141], ["Si", 0.5, 1.0, 0.2141], ["Si", 0.6667, 0.3333, 0.2141], ["Si", 0.8333, 0.6667, 0.2141], ["Si", 0.8333, 0.1667, 0.2141], ["C", 0.1667, 0.6667, 0.2275], ["C", 0.3333, 0.0, 0.2275], ["C", 0.1667, 0.1667, 0.2275], ["C", 0.3333, 0.5, 0.2275], ["C", 0.5, 0.8333, 0.2275], ["C", 0.5, 0.3333, 0.2275], ["C", 0.6667, 0.6667, 0.2275], ["C", 0.8333, 0.0, 0.2275], ["C", 0.6667, 0.1667, 0.2275], ["C", 0.8333, 0.5, 0.2275], ["C", 0.0, 0.8333, 0.2275], ["C", 0.0, 0.3333, 0.2275], ["H", 0.1667, 0.6667, 0.2503], ["H", 0.3333, 0.0, 0.2503], ["H", 0.1667, 0.1667, 0.2503], ["H", 0.3333, 0.5, 0.2503], ["H", 0.5, 0.8333, 0.2503], ["H", 0.5, 0.3333, 0.2503], ["H", 0.6667, 0.6667, 0.2503], ["H", 0.8333, 0.0, 0.2503], ["H", 0.6667, 0.1667, 0.2503], ["H", 0.8333, 0.5, 0.2503], ["H", 0.0, 0.8333, 0.2503], ["H", 0.0, 0.3333, 0.2503], ["P", 0.9228, 0.7633, 0.7502], ["O", 0.4369, 0.1953, 0.8373], ["O", 0.9634, 0.8391, 0.9277], ["O", 0.214, 0.3821, 0.619], ["Ga", 0.7685, 0.4448, 0.7444], ["P", 0.6829, 0.8601, 0.7545], ["O", 0.399, 0.4739, 0.9124], ["O", 0.6022, 0.1907, 0.9174], ["P", 0.781, 0.0019, 0.6947], ["O", 0.106, 0.3005, 0.7182], ["O", 0.6981, 0.9951, 0.9193], ["O", 0.4617, 0.3407, 0.7044], ["O", 0.7118, 0.5712, 0.6676], ["O", 0.0604, 0.1192, 0.7529], ["Ga", 0.4225, 0.9829, 0.8348], ["O", 0.2037, 0.56, 0.7236], ["O", 0.3977, 0.5492, 0.6596], ["O", 0.6421, 0.517, 0.7389], ["N", 0.349, 0.177, 0.6189], ["P", 0.685, 0.9925, 0.95], ["O", 0.9921, 0.5033, 0.9667], ["O", 0.3135, 0.6455, 0.9652], ["O", 0.6667, 0.8515, 0.6853], ["O", 0.0492, 0.6584, 0.923], ["O", 0.5008, 0.593, 0.7094], ["O", 0.6208, 0.2873, 0.7642], ["O", 0.2356, 0.9166, 0.8188], ["Ga", 0.6024, 0.6441, 0.6758], ["N", 0.1731, 0.8429, 0.6202], ["Ga", 0.8287, 0.1816, 0.8309], ["P", 0.251, 0.6621, 0.8095], ["O", 0.621, 0.4389, 0.9249], ["O", 0.9314, 0.0426, 0.7063], ["N", 0.6924, 0.8537, 0.9642], ["O", 0.7368, 0.3452, 0.7106], ["O", 0.2571, 0.6139, 0.7799], ["O", 0.8342, 0.1468, 0.6162], ["P", 0.1612, 0.168, 0.9521], ["O", 0.3818, 0.1812, 0.8906], ["O", 0.8474, 0.4095, 0.9231], ["O", 0.1135, 0.4614, 0.9251], ["O", 0.8107, 0.6504, 0.9664], ["O", 0.026, 0.0422, 0.9678], ["O", 0.9536, 0.3988, 0.7455], ["P", 0.8402, 0.0149, 0.6287], ["Ga", 0.8465, 0.5545, 0.6446], ["O", 0.2971, 0.1653, 0.9653], ["N", 0.1932, 0.108, 0.7062], ["Ga", 0.3499, 0.5859, 0.7483], ["O", 0.7952, 0.3527, 0.6587], ["O", 0.3781, 0.4296, 0.7482], ["O", 0.4785, 0.5087, 0.9662], ["N", 0.6259, 0.0631, 0.8255], ["O", 0.3544, 0.1285, 0.7716], ["O", 0.1226, 0.586, 0.8271], ["P", 0.3581, 0.5208, 0.629], ["O", 0.1771, 0.3161, 0.9667], ["P", 0.1136, 0.9364, 0.833], ["P", 0.0598, 0.4178, 0.723], ["P", 0.4869, 0.1467, 0.756], ["O", 0.7884, 0.8048, 0.7597], ["P", 0.0067, 0.5033, 0.9341], ["O", 0.4605, 0.096, 0.7256], ["O", 0.1512, 0.173, 0.9216], ["O", 0.6985, 0.9446, 0.7838], ["O", 0.0496, 0.8654, 0.7694], ["O", 0.969, 0.5079, 0.6189], ["O", 0.525, 0.7482, 0.755], ["O", 0.6594, 0.6712, 0.9093], ["O", 0.701, 0.8742, 0.6182], ["P", 0.0894, 0.1414, 0.7206], ["P", 0.8129, 0.3116, 0.6877], ["O", 0.9746, 0.0113, 0.6168], ["P", 0.1318, 0.2275, 0.8267], ["Ga", 0.3274, 0.5085, 0.9443], ["P", 0.4856, 0.1772, 0.6307], ["O", 0.5448, 0.9902, 0.9644], ["O", 0.9707, 0.8102, 0.8367], ["P", 0.6746, 0.3308, 0.9311], ["O", 0.2561, 0.2845, 0.8527], ["N", 0.1932, 0.0243, 0.8636], ["Ga", 0.7676, 0.7555, 0.9408], ["O", 0.7594, 0.1402, 0.692], ["O", 0.346, 0.6515, 0.6167], ["O", 0.8248, 0.6668, 0.6166], ["O", 0.1362, 0.8225, 0.9645], ["O", 0.9325, 0.7774, 0.7194], ["N", 0.1208, 0.078, 0.815], ["O", 0.9891, 0.192, 0.8445], ["P", 0.0915, 0.8186, 0.9326], ["O", 0.2569, 0.9241, 0.6732], ["O", 0.862, 0.0393, 0.6599], ["P", 0.3347, 0.1965, 0.8589], ["P", 0.6629, 0.0679, 0.7919], ["O", 0.0205, 0.6938, 0.6644], ["P", 0.496, 0.4613, 0.7249], ["P", 0.5532, 0.5108, 0.9024], ["O", 0.5048, 0.0441, 0.6185], ["P", 0.2931, 0.0016, 0.8885], ["O", 0.1749, 0.3419, 0.8056], ["O", 0.9837, 0.4013, 0.6928], ["O", 0.4973, 0.1789, 0.6629], ["O", 0.6747, 0.3285, 0.9647], ["O", 0.7166, 0.9731, 0.731], ["O", 0.5462, 0.4548, 0.8736], ["Ga", 0.158, 0.0594, 0.7758], ["O", 0.4871, 0.5147, 0.6146], ["O", 0.53, 0.0342, 0.7727], ["N", 0.2327, 0.927, 0.9171], ["O", 0.3882, 0.9515, 0.8738], ["Ga", 0.3685, 0.1404, 0.6939], ["O", 0.8127, 0.2066, 0.7908], ["O", 0.8128, 0.1384, 0.9656], ["P", 0.1513, 0.8234, 0.6521], ["O", 0.8822, 0.6149, 0.7635], ["O", 0.3901, 0.7911, 0.8195], ["O", 0.632, 0.3133, 0.6172]]}, "structure_after_r2scan": {"lattice_angstrom": [[9.228, 5.328, 0.0], [-9.228, 5.328, 0.0], [0.0, 0.0, 47.04]], "sites_fractional": [["Si", 0.9901, 0.5012, 0.5861], ["Si", 0.1681, 0.8354, 0.5841], ["Si", 0.9979, 0.0002, 0.5814], ["Si", 0.1731, 0.3408, 0.5833], ["Si", 0.3326, 0.6667, 0.5815], ["Si", 0.3346, 0.1676, 0.5838], ["Si", 0.5015, 0.5025, 0.5792], ["Si", 0.6695, 0.8373, 0.581], ["Si", 0.4989, 0.006, 0.5827], ["Si", 0.6629, 0.3325, 0.5826], ["Si", 0.8327, 0.6689, 0.5827], ["Si", 0.834, 0.1652, 0.5812], ["C", 0.1638, 0.6651, 0.5709], ["C", 0.3322, 0.0006, 0.5688], ["C", 0.167, 0.1699, 0.571], ["C", 0.3338, 0.5024, 0.5674], ["C", 0.4998, 0.8369, 0.5706], ["C", 0.4995, 0.3349, 0.5684], ["C", 0.6674, 0.6706, 0.5685], ["C", 0.8338, 0.001, 0.567], ["C", 0.6685, 0.1685, 0.5691], ["C", 0.8288, 0.4996, 0.5694], ["C", 0.0017, 0.8357, 0.5696], ["C", 0.0018, 0.3373, 0.5717], ["Si", 0.1655, 0.666, 0.53], ["Si", 0.3328, 0.9999, 0.5293], ["Si", 0.167, 0.1673, 0.5297], ["Si", 0.3326, 0.4999, 0.5282], ["Si", 0.4997, 0.8343, 0.5293], ["Si", 0.5002, 0.3333, 0.5289], ["Si", 0.6673, 0.6675, 0.5286], ["Si", 0.8334, 0.9998, 0.5281], ["Si", 0.667, 0.1672, 0.5291], ["Si", 0.8323, 0.4995, 0.5295], ["Si", 0.0008, 0.8338, 0.5294], ["Si", 0.0007, 0.3347, 0.53], ["C", 0.1667, 0.5, 0.5158], ["C", 0.3333, 0.8333, 0.5158], ["C", 0.1667, 1.0, 0.5158], ["C", 0.3333, 0.3333, 0.5158], ["C", 0.5, 0.6667, 0.5158], ["C", 0.5, 0.1667, 0.5158], ["C", 0.6667, 0.5, 0.5158], ["C", 0.8333, 0.8333, 0.5158], ["C", 0.6667, 1.0, 0.5158], ["C", 0.8333, 0.3333, 0.5158], ["C", 0.0, 0.6667, 0.5158], ["C", 0.0, 0.1667, 0.5158], ["Si", 0.1667, 0.5, 0.4755], ["Si", 0.3333, 0.8333, 0.4755], ["Si", 0.1667, 1.0, 0.4755], ["Si", 0.3333, 0.3333, 0.4755], ["Si", 0.5, 0.6667, 0.4755], ["Si", 0.5, 0.1667, 0.4755], ["Si", 0.6667, 0.5, 0.4755], ["Si", 0.8333, 0.8333, 0.4755], ["Si", 0.6667, 1.0, 0.4755], ["Si", 0.8333, 0.3333, 0.4755], ["Si", 0.0, 0.6667, 0.4755], ["Si", 0.0, 0.1667, 0.4755], ["C", 0.1667, 0.6667, 0.4621], ["C", 0.3333, 0.0, 0.4621], ["C", 0.1667, 0.1667, 0.4621], ["C", 0.3333, 0.5, 0.4621], ["C", 0.5, 0.8333, 0.4621], ["C", 0.5, 0.3333, 0.4621], ["C", 0.6667, 0.6667, 0.4621], ["C", 0.8333, 0.0, 0.4621], ["C", 0.6667, 0.1667, 0.4621], ["C", 0.8333, 0.5, 0.4621], ["C", 0.0, 0.8333, 0.4621], ["C", 0.0, 0.3333, 0.4621], ["Si", 0.1667, 0.6667, 0.422], ["Si", 0.3333, 0.0, 0.422], ["Si", 0.1667, 0.1667, 0.422], ["Si", 0.3333, 0.5, 0.422], ["Si", 0.5, 0.8333, 0.422], ["Si", 0.5, 0.3333, 0.422], ["Si", 0.6667, 0.6667, 0.422], ["Si", 0.8333, 0.0, 0.422], ["Si", 0.6667, 0.1667, 0.422], ["Si", 0.8333, 0.5, 0.422], ["Si", 0.0, 0.8333, 0.422], ["Si", 0.0, 0.3333, 0.422], ["C", 1.0, 0.5, 0.4087], ["C", 0.1667, 0.8333, 0.4087], ["C", 0.0, 0.0, 0.4087], ["C", 0.1667, 0.3333, 0.4087], ["C", 0.3333, 0.6667, 0.4087], ["C", 0.3333, 0.1667, 0.4087], ["C", 0.5, 0.5, 0.4087], ["C", 0.6667, 0.8333, 0.4087], ["C", 0.5, 1.0, 0.4087], ["C", 0.6667, 0.3333, 0.4087], ["C", 0.8333, 0.6667, 0.4087], ["C", 0.8333, 0.1667, 0.4087], ["Si", 1.0, 0.5, 0.3685], ["Si", 0.1667, 0.8333, 0.3685], ["Si", 0.0, 0.0, 0.3685], ["Si", 0.1667, 0.3333, 0.3685], ["Si", 0.3333, 0.6667, 0.3685], ["Si", 0.3333, 0.1667, 0.3685], ["Si", 0.5, 0.5, 0.3685], ["Si", 0.6667, 0.8333, 0.3685], ["Si", 0.5, 1.0, 0.3685], ["Si", 0.6667, 0.3333, 0.3685], ["Si", 0.8333, 0.6667, 0.3685], ["Si", 0.8333, 0.1667, 0.3685], ["C", 0.1667, 0.6667, 0.3551], ["C", 0.3333, 0.0, 0.3551], ["C", 0.1667, 0.1667, 0.3551], ["C", 0.3333, 0.5, 0.3551], ["C", 0.5, 0.8333, 0.3551], ["C", 0.5, 0.3333, 0.3551], ["C", 0.6667, 0.6667, 0.3551], ["C", 0.8333, 0.0, 0.3551], ["C", 0.6667, 0.1667, 0.3551], ["C", 0.8333, 0.5, 0.3551], ["C", 0.0, 0.8333, 0.3551], ["C", 0.0, 0.3333, 0.3551], ["H", 0.1667, 0.6667, 0.3323], ["H", 0.3333, 0.0, 0.3323], ["H", 0.1667, 0.1667, 0.3323], ["H", 0.3333, 0.5, 0.3323], ["H", 0.5, 0.8333, 0.3323], ["H", 0.5, 0.3333, 0.3323], ["H", 0.6667, 0.6667, 0.3323], ["H", 0.8333, 0.0, 0.3323], ["H", 0.6667, 0.1667, 0.3323], ["H", 0.8333, 0.5, 0.3323], ["H", 0.0, 0.8333, 0.3323], ["H", 0.0, 0.3333, 0.3323], ["Si", 0.9994, 0.501, 0.0008], ["Si", 0.1614, 0.8311, 0.9994], ["Si", 0.0025, 0.0051, 0.0022], ["Si", 0.1693, 0.3323, 0.0023], ["Si", 0.3316, 0.6627, 0.9991], ["Si", 0.3317, 0.1666, 0.0004], ["Si", 0.4977, 0.5019, 0.9996], ["Si", 0.67, 0.8312, 0.0001], ["Si", 0.5071, 0.9958, 0.9987], ["Si", 0.6684, 0.3337, 0.9996], ["Si", 0.8286, 0.6638, 0.9999], ["Si", 0.8304, 0.162, 0.0003], ["C", 0.1664, 0.6677, 0.0128], ["C", 0.3355, 0.9981, 0.0105], ["C", 0.1689, 0.1674, 0.0155], ["C", 0.3313, 0.499, 0.0143], ["C", 0.4999, 0.8293, 0.0129], ["C", 0.5004, 0.3331, 0.0121], ["C", 0.6652, 0.6649, 0.0139], ["C", 0.8344, 0.0002, 0.0144], ["C", 0.6663, 0.1663, 0.0131], ["C", 0.8331, 0.4991, 0.0135], ["C", 0.9983, 0.834, 0.013], ["C", 0.9993, 0.3317, 0.0121], ["Si", 0.1668, 0.6672, 0.0532], ["Si", 0.3342, 0.9994, 0.0526], ["Si", 0.1673, 0.167, 0.0546], ["Si", 0.3333, 0.5002, 0.0538], ["Si", 0.4998, 0.8321, 0.0531], ["Si", 0.5001, 0.3334, 0.053], ["Si", 0.6661, 0.6665, 0.0535], ["Si", 0.8332, 0.9998, 0.0539], ["Si", 0.6663, 0.1663, 0.0533], ["Si", 0.8329, 0.4998, 0.0535], ["Si", 0.9992, 0.8332, 0.0534], ["Si", 0.9995, 0.3327, 0.0534], ["C", 0.1667, 0.5, 0.0668], ["C", 0.3333, 0.8333, 0.0668], ["C", 0.1667, 1.0, 0.0668], ["C", 0.3333, 0.3333, 0.0668], ["C", 0.5, 0.6667, 0.0668], ["C", 0.5, 0.1667, 0.0668], ["C", 0.6667, 0.5, 0.0668], ["C", 0.8333, 0.8333, 0.0668], ["C", 0.6667, 1.0, 0.0668], ["C", 0.8333, 0.3333, 0.0668], ["C", 0.0, 0.6667, 0.0668], ["C", 0.0, 0.1667, 0.0668], ["Si", 0.1667, 0.5, 0.1071], ["Si", 0.3333, 0.8333, 0.1071], ["Si", 0.1667, 1.0, 0.1071], ["Si", 0.3333, 0.3333, 0.1071], ["Si", 0.5, 0.6667, 0.1071], ["Si", 0.5, 0.1667, 0.1071], ["Si", 0.6667, 0.5, 0.1071], ["Si", 0.8333, 0.8333, 0.1071], ["Si", 0.6667, 1.0, 0.1071], ["Si", 0.8333, 0.3333, 0.1071], ["Si", 0.0, 0.6667, 0.1071], ["Si", 0.0, 0.1667, 0.1071], ["C", 0.1667, 0.6667, 0.1205], ["C", 0.3333, 0.0, 0.1205], ["C", 0.1667, 0.1667, 0.1205], ["C", 0.3333, 0.5, 0.1205], ["C", 0.5, 0.8333, 0.1205], ["C", 0.5, 0.3333, 0.1205], ["C", 0.6667, 0.6667, 0.1205], ["C", 0.8333, 0.0, 0.1205], ["C", 0.6667, 0.1667, 0.1205], ["C", 0.8333, 0.5, 0.1205], ["C", 0.0, 0.8333, 0.1205], ["C", 0.0, 0.3333, 0.1205], ["Si", 0.1667, 0.6667, 0.1606], ["Si", 0.3333, 0.0, 0.1606], ["Si", 0.1667, 0.1667, 0.1606], ["Si", 0.3333, 0.5, 0.1606], ["Si", 0.5, 0.8333, 0.1606], ["Si", 0.5, 0.3333, 0.1606], ["Si", 0.6667, 0.6667, 0.1606], ["Si", 0.8333, 0.0, 0.1606], ["Si", 0.6667, 0.1667, 0.1606], ["Si", 0.8333, 0.5, 0.1606], ["Si", 0.0, 0.8333, 0.1606], ["Si", 0.0, 0.3333, 0.1606], ["C", 1.0, 0.5, 0.1738], ["C", 0.1667, 0.8333, 0.1738], ["C", 0.0, 0.0, 0.1738], ["C", 0.1667, 0.3333, 0.1738], ["C", 0.3333, 0.6667, 0.1738], ["C", 0.3333, 0.1667, 0.1738], ["C", 0.5, 0.5, 0.1738], ["C", 0.6667, 0.8333, 0.1738], ["C", 0.5, 1.0, 0.1738], ["C", 0.6667, 0.3333, 0.1738], ["C", 0.8333, 0.6667, 0.1738], ["C", 0.8333, 0.1667, 0.1738], ["Si", 1.0, 0.5, 0.2141], ["Si", 0.1667, 0.8333, 0.2141], ["Si", 0.0, 0.0, 0.2141], ["Si", 0.1667, 0.3333, 0.2141], ["Si", 0.3333, 0.6667, 0.2141], ["Si", 0.3333, 0.1667, 0.2141], ["Si", 0.5, 0.5, 0.2141], ["Si", 0.6667, 0.8333, 0.2141], ["Si", 0.5, 1.0, 0.2141], ["Si", 0.6667, 0.3333, 0.2141], ["Si", 0.8333, 0.6667, 0.2141], ["Si", 0.8333, 0.1667, 0.2141], ["C", 0.1667, 0.6667, 0.2275], ["C", 0.3333, 0.0, 0.2275], ["C", 0.1667, 0.1667, 0.2275], ["C", 0.3333, 0.5, 0.2275], ["C", 0.5, 0.8333, 0.2275], ["C", 0.5, 0.3333, 0.2275], ["C", 0.6667, 0.6667, 0.2275], ["C", 0.8333, 0.0, 0.2275], ["C", 0.6667, 0.1667, 0.2275], ["C", 0.8333, 0.5, 0.2275], ["C", 0.0, 0.8333, 0.2275], ["C", 0.0, 0.3333, 0.2275], ["H", 0.1667, 0.6667, 0.2503], ["H", 0.3333, 0.0, 0.2503], ["H", 0.1667, 0.1667, 0.2503], ["H", 0.3333, 0.5, 0.2503], ["H", 0.5, 0.8333, 0.2503], ["H", 0.5, 0.3333, 0.2503], ["H", 0.6667, 0.6667, 0.2503], ["H", 0.8333, 0.0, 0.2503], ["H", 0.6667, 0.1667, 0.2503], ["H", 0.8333, 0.5, 0.2503], ["H", 0.0, 0.8333, 0.2503], ["H", 0.0, 0.3333, 0.2503], ["P", 0.9188, 0.6857, 0.7543], ["O", 0.4546, 0.1641, 0.8349], ["O", 0.9711, 0.8428, 0.927], ["O", 0.2169, 0.3792, 0.619], ["Ga", 0.7488, 0.3778, 0.7446], ["P", 0.6816, 0.7705, 0.7592], ["O", 0.4079, 0.4826, 0.9115], ["O", 0.6022, 0.1911, 0.9191], ["P", 0.7767, 0.9361, 0.7028], ["O", 0.1282, 0.228, 0.7139], ["O", 0.6972, 0.9955, 0.9193], ["O", 0.4617, 0.2441, 0.7153], ["O", 0.7083, 0.5298, 0.6665], ["O", 0.0662, 0.0399, 0.7492], ["Ga", 0.439, 0.9444, 0.8381], ["O", 0.2097, 0.4819, 0.7278], ["O", 0.4014, 0.5433, 0.6596], ["O", 0.6376, 0.4631, 0.7405], ["N", 0.3546, 0.1708, 0.6189], ["P", 0.6845, 0.9925, 0.95], ["O", 0.994, 0.5043, 0.966], ["O", 0.3159, 0.6444, 0.9648], ["O", 0.6633, 0.7928, 0.6907], ["O", 0.0546, 0.6616, 0.9227], ["O", 0.471, 0.484, 0.7062], ["O", 0.6202, 0.2046, 0.7619], ["O", 0.2551, 0.8723, 0.8209], ["Ga", 0.5912, 0.5924, 0.6775], ["N", 0.1735, 0.8332, 0.6195], ["Ga", 0.8377, 0.1255, 0.8254], ["P", 0.2755, 0.611, 0.8175], ["O", 0.6235, 0.4407, 0.9242], ["O", 0.9348, 0.971, 0.703], ["N", 0.6931, 0.8534, 0.9636], ["O", 0.7604, 0.3073, 0.7105], ["O", 0.3079, 0.5912, 0.7873], ["O", 0.8342, 0.134, 0.6158], ["P", 0.1657, 0.1688, 0.9518], ["O", 0.3925, 0.1739, 0.8872], ["O", 0.849, 0.4137, 0.9225], ["O", 0.113, 0.4605, 0.9238], ["O", 0.8151, 0.6538, 0.9661], ["O", 0.0284, 0.0436, 0.9673], ["O", 0.9663, 0.292, 0.7471], ["P", 0.8324, 0.9989, 0.6291], ["Ga", 0.8577, 0.5662, 0.6429], ["O", 0.2994, 0.1642, 0.9654], ["N", 0.1905, 0.0226, 0.701], ["Ga", 0.3404, 0.5061, 0.7558], ["O", 0.7897, 0.2443, 0.6604], ["O", 0.3749, 0.3568, 0.7517], ["O", 0.4829, 0.5088, 0.966], ["N", 0.6314, 0.015, 0.8238], ["O", 0.3537, 0.0454, 0.7676], ["O", 0.1423, 0.5092, 0.8319], ["P", 0.3608, 0.5177, 0.629], ["O", 0.1813, 0.3171, 0.9661], ["P", 0.131, 0.8951, 0.8331], ["P", 0.0715, 0.3339, 0.7239], ["P", 0.4878, 0.0637, 0.7529], ["O", 0.7899, 0.7239, 0.7685], ["P", 0.0092, 0.5046, 0.9335], ["O", 0.4659, 0.0083, 0.7229], ["O", 0.1602, 0.1739, 0.9213], ["O", 0.66, 0.8364, 0.7883], ["O", 0.0536, 0.7862, 0.7718], ["O", 0.959, 0.4972, 0.6197], ["O", 0.5328, 0.6587, 0.7504], ["O", 0.6699, 0.6777, 0.9089], ["O", 0.6945, 0.8622, 0.6164], ["P", 0.0949, 0.0636, 0.7169], ["P", 0.8227, 0.2436, 0.6902], ["O", 0.9693, 0.9991, 0.6166], ["P", 0.1417, 0.1783, 0.82], ["Ga", 0.336, 0.5109, 0.9441], ["P", 0.4901, 0.168, 0.6306], ["O", 0.5442, 0.9883, 0.9644], ["O", 0.9912, 0.7669, 0.8382], ["P", 0.6776, 0.3342, 0.9315], ["O", 0.2711, 0.2539, 0.8449], ["N", 0.2081, 0.9997, 0.8619], ["Ga", 0.775, 0.7609, 0.9408], ["O", 0.7642, 0.0766, 0.7041], ["O", 0.3468, 0.6473, 0.6168], ["O", 0.8256, 0.6721, 0.6163], ["O", 0.1389, 0.8238, 0.9646], ["O", 0.9159, 0.7071, 0.7238], ["N", 0.1348, 0.0258, 0.8117], ["O", 0.0032, 0.1473, 0.8384], ["P", 0.098, 0.8213, 0.9327], ["O", 0.296, 0.876, 0.67], ["O", 0.8347, 0.0014, 0.66], ["P", 0.3477, 0.1686, 0.8546], ["P", 0.6531, 0.9814, 0.7911], ["O", 0.0282, 0.6912, 0.6645], ["P", 0.4861, 0.3838, 0.7275], ["P", 0.562, 0.5179, 0.9016], ["O", 0.5056, 0.0354, 0.6176], ["P", 0.309, 0.9946, 0.889], ["O", 0.176, 0.2803, 0.7966], ["O", 0.9954, 0.3334, 0.6945], ["O", 0.4995, 0.163, 0.6625], ["O", 0.6803, 0.3363, 0.9648], ["O", 0.7445, 0.9, 0.7381], ["O", 0.5598, 0.4668, 0.8727], ["Ga", 0.1617, 0.9838, 0.7731], ["O", 0.4893, 0.5131, 0.6143], ["O", 0.5269, 0.9505, 0.7704], ["N", 0.2419, 0.9311, 0.9179], ["O", 0.4067, 0.9402, 0.8771], ["Ga", 0.3745, 0.0676, 0.6933], ["O", 0.8099, 0.1027, 0.7857], ["O", 0.8118, 0.1379, 0.9653], ["P", 0.1673, 0.8047, 0.6511], ["O", 0.8801, 0.5334, 0.7653], ["O", 0.3984, 0.7407, 0.8312], ["O", 0.6371, 0.3065, 0.6179]]}, "definitions": "The barrier for holes is the channel's valence edge less the insulator's, and that for electrons is the insulator's conduction edge less the channel's. By our own rule, the glass's valence edge passes over one filled level for every 20 anions, which in oxides usually puts it 0.2 to 0.7 eV under the highest, and with nitrogen can put it further. Its conduction edge passes over up to as many empty levels that are spread over fewer than ten atoms.", "run_times": ["r²SCAN and HSE06 on the channel's crystal (8 atoms): 8 s on 16 vCPUs (Intel Xeon).", "melt, quench and vibrations of the glass with PET-MAD, 6 runs (115 atoms): 1,122 to 2,436 s each on 4 vCPUs (AMD EPYC, Intel Xeon).", "r²SCAN relaxation of the glass in the DFT code, 6 runs (115 atoms): 440 to 986 s each on 16 vCPUs (Intel Xeon).", "levels of the glass in the DFT code, once with HSE06 and twice with dielectric-dependent PBE0, 6 runs (115 atoms): 444 to 763 s each on 16 vCPUs (Intel Xeon).", "melt and quench of the insulator on the channel with PET-MAD, 10 runs (285 atoms): 775 to 1,311 s each on 16 vCPUs (AMD EPYC, Intel Xeon).", "r²SCAN relaxation of the stack in the DFT code, 10 runs (381 atoms): 299 to 1,140 s each on 16 vCPUs (Intel Xeon)."]}